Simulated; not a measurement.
{"formula": "Hg3(AsO4)Br", "space_group": "P2_13", "property": "band gap", "method": {"name": "HSE06, without phonons or spin–orbit coupling, but for the values that name the coupling", "program": "dft", "known_error": "In our tests on 150 semiconductors to which it gave 1 to 4 eV, HSE06 missed the measured gap by 0.3 eV on average, and was up to about 1 eV too narrow in ionic ones."}, "notes": ["HSE06's band edges were sought on its k-mesh, at points where the ground state's bands lie at or near their edges, and where its own levels pointed to a narrower gap. So a place that symmetry doesn't fix is usually taken from those bands, and is only rough.", "The change that spin–orbit coupling makes to the gap is from HSE06 made self-consistent with it.", "In our tests on 16 gaps under 4 eV, HSE06 with the coupling was 0.2 eV narrower than measured on average, and it can be 1 eV narrower in an ionic crystal.", "Coordinates of k are in the reciprocal axes of the conventional cell."], "structure": {"cell": {"a": 8.528}, "sites": [["Hg", "12b", 0.058, 0.3984, 0.3573], ["As", "4a", 0.4826, 0.4826, 0.4826], ["O", "4a", 0.3689, 0.3689, 0.3689], ["O", "12b", 0.1034, 0.125, 0.3981], ["Br", "4a", 0.7393, 0.7393, 0.7393]], "relaxed_in": "r²SCAN", "starting_structure": "a measured one from the Crystallography Open Database"}, "values": {"band_gap_eV": 3.01, "gap_type": "indirect", "valence_top_at": "near k = (0.33, 0, 0)", "conduction_bottom_at": "near k = (0.3, 0.3, 0.3)", "least_direct_gap_eV": 3.09, "least_direct_gap_at": "near k = (0.3, 0.23, 0.27)", "band_gap_with_spin_orbit_eV": 2.93, "least_direct_gap_with_spin_orbit_eV": 3.0}, "ground_state": {"method": "r²SCAN", "program": "dft", "energy_above_hull_meV_per_atom": 0, "band_gap_eV": 2.34, "band_gap_with_spin_orbit_eV": 2.28, "magnetic_order": "none"}, "run_times": {"this_property": ["HSE06 single point with band energies (36 atoms, 3×3×3 k-mesh, bands at 5 k-points): 74 s on 32 vCPUs (AMD EPYC).", "HSE06 single point with band energies (36 atoms, 2×2×2 k-mesh, bands at 3 k-points): 55 s on 16 vCPUs (AMD EPYC).", "HSE06+SOC single point with band energies (36 atoms, 2×2×2 k-mesh, bands at 3 k-points): 5.2 min on 32 vCPUs (AMD EPYC).", "Together these used 3.7 vCPU-hours."]}}